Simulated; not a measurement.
{"formula": "Ag6Al", "space_group": "I4/mmm", "property": "relaxed structure and formation energy", "method": {"name": "r²SCAN", "program": "dft", "known_error": "On alloys and other crystals with few anions or none in our tests, it missed measured formation enthalpies by 0.05 eV per atom and volumes by 1.5% on average. Its competing phases and elements may have used any of our builds. Put on one zero, their energies agreed within 0.13 meV per atom in nine of ten, but about one magnetic run in fifty ended in another state."}, "notes": ["A learned potential took the relaxation's first steps, and DFT finished it. No distortion of lower symmetry was looked for, except any that an order of spins or orbitals brings, so the crystal may be unstable against one.", "The hull is built from a list of measured and predicted phases of these elements, in the same method. Most of those were relaxed by a learned potential and then loosely by DFT, which in a few left the potential's cell as it was.", "In our tests the cohesive energies of 22 transition metals missed by 0.4 eV per atom on average, and a compound carries its elements' errors in proportion.", "The states at the Fermi level are averaged over about 0.1 eV.", "A label such as Ag1 counts that element's sites, in the structure's order.", "The formation energy is relative to fcc Ag and fcc Al."], "values": {"formation_energy_eV_per_atom": -0.013, "energy_above_hull_meV_per_atom": 32, "cohesive_energy_eV_per_atom": 2.99, "band_gap_eV": 0.0, "states_at_fermi_level_per_eV_per_atom": 0.27, "unenhanced_sommerfeld_coefficient_mJ_per_K2_per_mol_of_atoms": 0.63, "density_g_per_cm3": 9.43, "volume_Å3_per_atom": 16.97, "magnetic_order": "none", "dimensions_of_bonding": 3, "is_polar": false, "nearest_neighbours_Å": {"Ag–Al": 2.76, "Ag–Ag": 2.89}, "neighbours": {"Ag1": "12 Ag (4 at 2.89 and 8 at 2.93 Å) [cuboctahedron]", "Ag2": "12 Ag (4 at 2.89, 4 at 2.90 and 4 at 2.93 Å) [cuboctahedron]", "Ag3": "4 Al at 2.76 Å and 8 Ag at 2.93 Å [cuboctahedron]", "Al": "8 Ag at 2.76 Å and 4 Al at 2.93 Å [cuboctahedron]"}, "lowest_mixture_of_other_formulas": [{"formula": "Ag4Al", "space_group": "P2_13", "share_of_atoms": 0.714, "formation_energy_eV_per_atom": -0.062, "structure_is_by_analogy": true}, {"formula": "Ag", "share_of_atoms": 0.286}], "energy_above_that_mixture_meV_per_atom": 32}, "structure": {"cell": {"a": 2.929, "c": 27.681}, "sites": [["Ag", "4e", 0, 0, 0.1406], ["Ag", "4e", 0, 0, 0.2866], ["Ag", "4e", 0, 0, 0.4343], ["Al", "2a", 0, 0, 0]], "relaxed_in": "r²SCAN", "before_relaxation": {"source": "a calculated one from the Alexandria database", "space_group": "I4/mmm", "cell": {"a": 2.951, "c": 28.167}, "sites": [["Ag", "4e", 0, 0, 0.14], ["Ag", "4e", 0, 0, 0.2868], ["Ag", "4e", 0, 0, 0.4351], ["Al", "2a", 0, 0, 0]]}}, "notes_on_the_results": {"notes": ["Another structure of this formula, one from Alexandria in space group C2/m, lies 5 meV per atom below the crystal, which counts as a tie, and has nearly the same volume.", "No lower state came from starting with parallel spins."]}, "run_times": {"relaxation_and_ground_state": ["The learned potential PET-MAD, first guess at the structure, which DFT may not use (7 atoms): 12 s on 4 vCPUs (AMD EPYC).", "r²SCAN single point, 5 runs (7 atoms): from 4 s (81 k-points, spin-polarised) to 13 s (288 k-points, spin-polarised, light settings) on 4 vCPUs, summing to 46 s.", "r²SCAN relaxation (7 atoms, 324 k-points, 5 steps): 8 s on 4 vCPUs (AMD EPYC).", "r²SCAN single point with band energies (7 atoms, 400 k-points, bands at 198 k-points): 13 s on 4 vCPUs (AMD EPYC).", "Together these used 5.3 vCPU-minutes."]}}